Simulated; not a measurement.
{"what": "the O 1s XPS line at a defect", "defect": "a dangling bond on O, backed by three Hf", "place": "1.5 Å into the amorphous HfO₂ from interface 2, monolayer WS₂ over amorphous HfO₂", "stack": "amorphous HfO₂ on monolayer WS₂", "series": ["XPS lines: the dangling bonds of one stack, in a stack of amorphous HfO₂ on monolayer WS₂", "XPS lines: the dangling bond left at site 196 in a stack of amorphous HfO₂ on monolayer MoS₂, and in stacks of the same bonding, by the sheet's metal"], "model": "The clean cell has 198 atoms and is 12.7 × 11.0 Å in the plane. It repeats 6 Å of monolayer WS₂ and 13 Å of amorphous HfO₂, with no vacuum. The periodic stack alternates unstrained monolayer WS₂ with amorphous HfO₂, whose outermost O atoms are 11 Å apart, across van der Waals gaps. One S atom has a weak bond of 2.9 Å to an exposed Hf. The oxide's faces have 2.9 hydroxyl groups per nm². The oxide was melted and quenched alone, between flat walls, on the learned potential NEP89, and then annealed on the learned potential PET-MAD, while a restraint kept the film from polarising along the normal. This one was chosen from 8 that r²SCAN+rVV10 relaxed, by their energies, gaps, built-in fields and odd coordinations. It was made with Mo, of which W then replaced all. r²SCAN+rVV10 aged it by keeping whichever of 294 local disturbances lowered it without ordering the glass further, and relaxed its atoms and its period. It is one model of many possible local structures.", "method": "XPS binding energies by ΔSCF in VASP 6.6.1, with plane waves to 420 eV and PAW potentials, in the screened hybrid HSE06, the meta-GGA r²SCAN and the GGA PBEsol, each self-consistent. A binding energy is the total energy with one core electron taken from one atom, less the ground state's, with the atoms held. The valence electrons relax about the hole. The hole is spherical and has no spin, and the other core electrons are frozen, so there are no multiplets, spin–orbit splittings, satellites or widths. The structures were relaxed beforehand in our DFT code's HSE06 with D3(BJ). The runs have the one k-point (¼, ¼, ¼). The electron leaves the cell, and the hole's periodic images are removed by this study's own solution of Komsa and Pasquarello's model, with the layers' calculated optical permittivities. That leaves a lone hole at its nearest interface, with the thick layer on each side going on for ever, and with any layer of under 8.5 Å between them as it is. No layer has free carriers. That model has 0.9 Å of vacuum on each side of the monolayer, which best fitted the calculated potential about holes in such stacks. The defect has the lowest form that a search found near its site, from starts that were built by rule or proposed by learned potentials. It's named as it was built, and its bonds show what it became. Only a few of the added and near atoms have a hole. Most near ones were picked for a bond to an added atom or for the largest change of their potential in our DFT code, so they aren't typical. Each charge has the spin that a search for lower electronic states found in our DFT code, and keeps it with the hole. Of the charges that stayed at the defect, those given are up to three that HSE06 has lowest as the Fermi level crosses the gap of monolayer WS₂, with the one at its top, and the neutral one of a bare O vacancy. None under −4 was tried, and those over +4 only for some impurities and added protons. The defect's own images are removed by that model too, with static permittivities, and its cell is lined up with the clean stack at the far atoms. The PAW files are H, Hf_sv_GW, O, S_GW and W_sv_GW. VASP's warning from BRMIX comes once, as a charged cell's run starts from neutral atoms' densities, and is harmless there. Where mixing didn't settle, a run went on by direct minimisation, and any error from FEXCP is that first try's.", "known_errors": "Against measurements, this study's HSE06 values (r²SCAN's at metals) were off on average by 0.32 eV (28.4%) in 55 shifts of atoms at interfaces or defects (with the right sign in 50 of the 51 of 0.3 eV or more), 0.33 eV (12.1%) in 16 shifts between layers (with the right sign in 16 of the 16 of 0.3 eV or more) and 0.42 eV (42% of a typical shift of 1 eV) in 38 lines counted from another element's or from a metal's Fermi level. Our marks are 25% with nine right signs in ten for each of the first two groups, and 0.5 eV for the third. By those, the first misses. Without GeO₂'s values, whose miss led us to change Ge's PAW file, the first group was 0.29 eV (26.6%) off, and the first misses. 49 more measured values have no calculated one. A measured peak's assignment to a bonding is itself often inferred, and some were measured on another shell, as Ga's and Ge's 3d. Of the shifts in the first two groups, O's 12 were 0.50 eV (32.1%) off. As a test of the frozen core, HSE06's shifts between gas molecules were set against all-electron ΔSCF in PySCF: O 1s was, on average over 15 shifts, 0.02 eV (1%) off. In r²SCAN, a cell of twice the area moved six shifts in three clean stacks by up to 0.04 eV (4% of a shift of 1 eV), and a 4 × 4 mesh of k-points by up to 0.01. A shift between two layers includes this model's interface dipole. Its error can only be judged from the band offsets, which have the functional's own error too. Over this study's defects the size checks average 0.02, 0.03 and 0.07 eV at charges 0, ±1 and ±2 (about 9, 3 and 6% of the initial-state changes), though far-reaching forms have none. At ±3 and ±4, where few have one, the correction for the defect's images averages 0.4 eV (25%). No higher charge has one, so those are the least sure. ", "notes": ["With the defect in charge +1, the defect has rebonded, and left the site at which it was built.", "No value is given where a run didn't converge or gave no result. That is so in HSE06 for O189 in charge +1.", "No value is given where the hole pulls an empty level under the filled ones, and draws electrons into it, which sudden photoemission need not do. That is so in PBEsol for O189 in charge +1 and O131 in charge +1."], "conventions": "A shift is positive where the binding energy is higher, and counts from a layer's mean line in the clean stack: O 1s from that of the amorphous HfO₂. A mean line is that of the layer's regular inner atoms, with their mean initial state and the mean screening of up to three of them. A shift's initial-state part is that of the core's Kohn–Sham level in the ground state, and its final-state part is the rest, which comes from how the hole is screened. Each binding energy is calculated as a difference from the same line in a gas, and put on an absolute scale by the measured O 1s at 539.9 eV in H₂O (as given in Huang, J. Chem. Theory Comput., 20, 7990, 2024). A shift uses no measured value. The valence edge of monolayer WS₂ is the lone sheet's, at the layer's middle in the clean stack, in each functional's own bands, and a crystal's includes spin–orbit coupling. Its distance from this cell's last filled level is our DFT code's, with r²SCAN's for PBEsol. A measurement from the Fermi level is higher by that level's height over the edge. An IAO charge is an atom's charge in our DFT code's intrinsic atomic orbitals, in HSE06, without the hole. Atoms keep their numbers in the clean stack. A depth counts from the plane that divides two layers, which an interface's own atoms can lie on either side of. Interface 1 is monolayer WS₂ under amorphous HfO₂. Interface 2 is monolayer WS₂ over amorphous HfO₂. Added atoms follow the last. A change is an atom's binding energy with the defect, less its own in the clean stack. Places in Å count from the defect's centre, with z across the layers. A size check is what a cell of twice the area, relaxed again, would add to a line's initial-state part, going by the potential at that atom in our DFT code's HSE06. The values don't include it.", "mean_lines_of_the_clean_stack": [{"line": "O 1s", "layer": "amorphous HfO₂", "inner_atoms": 63, "of_which_a_hole_counts_in_the_mean": 3, "shift_eV": "the zero", "O 1s binding energy from the valence edge of monolayer WS₂, eV": {"HSE06": 528.76, "r²SCAN": 529.04, "PBEsol": 529.35}, "standard_deviation_of_their_initial_state_shifts_in_PBEsol_eV": 0.26, "slope_of_the_layer's_initial_state_shifts_along_z_in_PBEsol_eV_per_nm": 0.07, "part of the line that is screening by the other layers, in the continuum model, eV": 0.0}], "the_same_atoms_in_the_clean_stack": [{"atom": "O189", "place": "1.4 Å into the amorphous HfO₂ from interface 2", "bonds_angstrom": {"H196": 0.958, "Hf81": 2.168, "Hf82": 2.281, "Hf49": 2.607}, "iao_charge": -0.79, "O 1s shift, eV": {"HSE06": 1.23, "r²SCAN": 1.22, "PBEsol": 1.09}, "parts_of_PBEsol's_shift_eV": {"initial_state": 0.53, "final_state": 0.56}}, {"atom": "O131", "place": "2.5 Å into the amorphous HfO₂ from interface 2", "bonds_angstrom": {"Hf49": 1.994, "Hf62": 2.075, "Hf82": 2.22}, "bond_angles_degrees": [107, 114, 139], "iao_charge": -0.79, "O 1s shift, eV": {"HSE06": -0.44, "r²SCAN": -0.44, "PBEsol": -0.42}, "parts_of_PBEsol's_shift_eV": {"initial_state": -0.42, "final_state": 0.0}}], "with_the_defect": [{"charge": "+1", "net_spin_moment_mu_B": 0, "Fermi levels at which our DFT code's HSE06 has it lowest of the charges that stayed at the defect, in eV over the valence edge of monolayer WS₂ where that layer comes nearest, in a gap of 2.07 eV": [0.0, 0.15], "place": "1.5 Å into the amorphous HfO₂ from interface 2", "new_bonds_angstrom": {"O131–O189": 1.46}, "broken_bonds_angstrom": {"Hf81–O189": 3.01}, "atoms_with_a_hole": [{"atom": "O189", "which": "0.0 Å from the defect's centre", "place": "1.5 Å into the amorphous HfO₂ from interface 2", "bonds_angstrom": {"O131": 1.463, "Hf49": 2.246, "Hf82": 2.256}, "bond_angles_degrees": [65, 72, 114], "iao_charge": -0.45, "O 1s shift, eV": {"r²SCAN": 2.44}, "change_eV": {"r²SCAN": 1.21}, "size_check_eV": -0.03}, {"atom": "O131", "which": "1.5 Å from the defect's centre", "place": "2.4 Å into the amorphous HfO₂ from interface 2", "bonds_angstrom": {"O189": 1.463, "Hf49": 2.092, "Hf82": 2.284, "Hf62": 2.289}, "iao_charge": -0.42, "O 1s shift, eV": {"HSE06": 3.06, "r²SCAN": 2.78}, "change_eV": {"HSE06": 3.51, "r²SCAN": 3.21}, "size_check_eV": -0.02}], "near_atoms_angstrom": {"O189": [0.0, 0.0, 0.0], "O131": [-0.36, 1.1, -0.89], "Hf49": [-1.5, -0.5, -1.6], "Hf82": [1.91, 0.9, -0.8], "O142": [1.49, -0.6, -2.23], "H197": [-2.66, 0.86, 0.5], "O109": [-2.87, 0.07, 0.0], "O96": [-0.58, -2.36, -1.62], "Hf81": [1.75, -2.2, -1.06], "S47": [0.81, 0.25, 3.0], "O136": [3.01, -0.86, -0.14], "O125": [1.29, 2.92, 0.04], "Hf62": [-0.71, 3.33, -0.5], "O97": [0.66, -3.49, 0.18], "O103": [1.77, 2.2, -2.32], "H195": [-2.65, -2.46, 0.98], "O115": [-2.74, 1.01, -2.42]}, "PBEsol's initial-state changes of the near atoms' lines, with no hole, eV": {"O189 1s": 2.08, "O131 1s": 3.23, "Hf49 4f": 0.19, "Hf82 4f": 0.11, "O142 1s": 0.22, "O109 1s": 0.16, "O96 1s": 0.45, "Hf81 4f": 0.37, "S47 2p": -0.04, "O136 1s": 0.59, "O125 1s": 0.35, "Hf62 4f": 0.52, "O97 1s": 0.33, "O103 1s": 0.22, "O115 1s": 0.22}}, {"charge": "−1", "net_spin_moment_mu_B": 0, "Fermi levels at which our DFT code's HSE06 has it lowest of the charges that stayed at the defect, in eV over the valence edge of monolayer WS₂ where that layer comes nearest, in a gap of 2.07 eV": [0.16, 2.07], "place": "1.6 Å into the amorphous HfO₂ from interface 2", "atoms_with_a_hole": [{"atom": "O189", "which": "0.0 Å from the defect's centre", "place": "1.6 Å into the amorphous HfO₂ from interface 2", "bonds_angstrom": {"Hf81": 2.069, "Hf82": 2.149, "Hf49": 2.234}, "bond_angles_degrees": [90, 100, 106], "iao_charge": -0.82, "O 1s shift, eV": {"HSE06": -1.24, "r²SCAN": -1.22, "PBEsol": -1.15}, "parts_of_PBEsol's_shift_eV": {"initial_state": -0.96, "final_state": -0.19}, "change_eV": {"HSE06": -2.46, "r²SCAN": -2.44, "PBEsol": -2.24}, "parts_of_PBEsol's_change_eV": {"initial_state": -1.49, "final_state": -0.75}, "size_check_eV": 0.01}, {"atom": "O131", "which": "2.4 Å from the defect's centre", "place": "2.6 Å into the amorphous HfO₂ from interface 2", "bonds_angstrom": {"Hf49": 1.977, "Hf62": 2.046, "Hf82": 2.199}, "bond_angles_degrees": [107, 109, 143], "iao_charge": -0.76, "O 1s shift, eV": {"HSE06": -0.66, "r²SCAN": -0.64, "PBEsol": -0.6}, "parts_of_PBEsol's_shift_eV": {"initial_state": -0.62, "final_state": 0.02}, "change_eV": {"HSE06": -0.22, "r²SCAN": -0.2, "PBEsol": -0.17}, "parts_of_PBEsol's_change_eV": {"initial_state": -0.2, "final_state": 0.03}, "size_check_eV": -0.06}], "near_atoms_angstrom": {"O189": [0.0, 0.0, 0.0], "Hf81": [1.18, -1.43, -0.92], "Hf82": [1.29, 1.55, -0.75], "Hf49": [-1.77, 0.28, -1.33], "O131": [-0.84, 2.0, -1.06], "O96": [-1.05, -1.68, -1.61], "O142": [1.17, 0.11, -2.29], "O136": [2.68, -0.13, -0.1], "O97": [0.25, -2.97, 0.15], "S47": [0.28, 0.93, 3.05], "O109": [-3.26, 0.93, 0.1], "H197": [-3.12, 1.85, 0.37], "H195": [-3.06, -1.81, 1.05], "O125": [0.81, 3.67, 0.11], "S37": [-1.31, -1.82, 3.05], "H198": [0.63, -3.76, 0.53], "O103": [1.28, 2.94, -2.28]}, "PBEsol's initial-state changes of the near atoms' lines, with no hole, eV": {"O189 1s": -1.49, "Hf81 4f": -0.34, "Hf82 4f": -0.34, "Hf49 4f": -0.25, "O131 1s": -0.2, "O96 1s": -0.14, "O142 1s": -0.39, "O136 1s": -0.27, "O97 1s": -0.24, "S47 2p": -0.23, "O109 1s": -0.12, "O125 1s": -0.13, "S37 2p": -0.16, "O103 1s": -0.22}}], "agreement_of_the_functionals_on_the_changes": {"margin": 0.1, "all methods": {"on_each_atom's_sign": {"agree": 3, "disagree": 0}, "on_each_pair's_order": {"agree": 3, "disagree": 0}}, "HSE06 against r²SCAN": {"on_each_atom's_sign": {"agree": 3, "disagree": 0}, "on_each_pair's_order": {"agree": 3, "disagree": 0}, "mean_difference": 0.0867, "mean_absolute_difference_as_percent_of_the_mean_size": 5.8, "mean_absolute_difference_in_changes_between_atoms_as_percent_of_their_mean_size": 5.7}, "PBEsol against r²SCAN": {"on_each_atom's_sign": {"agree": 2, "disagree": 0}, "on_each_pair's_order": {"agree": 1, "disagree": 0}, "mean_difference": 0.115, "mean_absolute_difference_as_percent_of_the_mean_size": 8.7, "mean_absolute_difference_in_changes_between_atoms_as_percent_of_their_mean_size": 7.6}}, "median minutes for one hole on 32 CPUs, with each functional starting from the last one's orbitals": {"PBEsol": 4.8, "r²SCAN": 4.9, "HSE06": 27.1}, "run_times": ["single points of the ground state in VASP, in PBEsol, then r²SCAN, then HSE06, 3 runs (197 to 198 atoms): 2,272 to 2,854 s each on 32 vCPUs (AMD EPYC, Intel Xeon).", "single points with a core hole in VASP, in PBEsol, then r²SCAN, then HSE06, 9 runs (197 to 198 atoms): 1,378 to 14,600 s each on 32 vCPUs (AMD EPYC, Intel Xeon).", "single points with a core hole and no empty bands in VASP, from PBEsol's ground state, in PBEsol, then r²SCAN (197 atoms): 2,221 s on 32 vCPUs (AMD EPYC).", "single points with a core hole and no empty bands in VASP, from PBEsol's ground state, in PBEsol (197 atoms): 669 s on 32 vCPUs (AMD EPYC)."]}